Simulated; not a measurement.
{"formula": "RbSbBrF3", "space_group": "P-1", "property": "large polarons", "method": {"name": "r²SCAN, by Fröhlich's model and Feynman's solution of it, from the band masses, the Born charges and the vibrations at Γ", "program": "dft", "known_error": "In our tests on six simple semiconductors and halides, the electrons' coupling lay within 20% of the value that follows from measurements in five (listed by Devreese, arXiv:cond-mat/0004497) and was half of it in CuCl (whose measured phonon we took from memory), and holes, edges of d or f bands and compounds of Pb, Bi or Po weren't tested."}, "notes": ["Spin–orbit coupling is left out. Where an edge is made of the levels of Sb or Br, other than s levels, it can change that carrier's mass severalfold, and the other values change with the mass.", "Masses are in electron masses, at the polar phonons' energy from each band edge, and α is the Fröhlich coupling. The model leaves out short-range forces, which can trap a carrier whatever its α.", "Here k is in the reciprocal vectors of the cell that is given.", "The remaining notes are on the crystal's structure and ground state.", "The gap of a halide in r²SCAN is typically 25 to 35% too narrow, by our tests."], "structure": {"cell": {"a": 4.494, "b": 7.7, "c": 8.97, "alpha": 110.45, "beta": 100.04, "gamma": 104.07}, "sites": [["Rb", "2i", 0.0148, 0.189, 0.3504], ["Sb", "2i", 0.314, 0.6608, 0.2078], ["Br", "2i", 0.437, 0.2675, 0.0714], ["F", "2i", 0.2209, 0.2584, 0.6988], ["F", "2i", 0.305, 0.6232, 0.415], ["F", "2i", 0.3962, 0.9446, 0.3189]], "relaxed_in": "r²SCAN", "starting_structure": "a measured one from the Crystallography Open Database"}, "values": {"electron_frohlich_coupling": 5.39, "electron_polaron_binding_meV": 142, "electron_polaron_mass_m_e": null, "hole_frohlich_coupling": null, "hole_polaron_binding_meV": null, "hole_polaron_mass_m_e": null, "mean_longitudinal_polar_phonon_meV": 24}, "ground_state": {"method": "r²SCAN", "program": "dft", "energy_above_hull_meV_per_atom": 0, "magnetic_order": "none"}, "notes_on_the_results": {"notes": ["ε∞ is 2.84 and ε₀ is 7.51, and 1/ε∞ − 1/ε₀, as a mean over directions, is 0.216. The longitudinal polar modes that screen most lie between 11 and 67 meV. One mean stands for them only roughly.", "Electrons, at the zone-boundary point k = (0, 0.5, −0.5): the conductivity mass is 0.90, and α uses ⟨√m⟩² = 0.96. Summed over the polar modes, α is 5.39, and with a mean phonon of 24 meV the length √(ħ/2mω) is 12.8 Å. The polaron is bound by 142 meV, and its mass is 5.3. With the band's anisotropy, the coupling is taken to add to the polaron's mass as α = 5.75 would in a round band. By direction and band, the masses run from about 0.58 to 1.9 or more, so one mass stands for them only roughly. The polaron's mass counts as no value, since at so strong a coupling it rises steeply with any error in α, and the carrier may trap itself.", "Holes, at the zone-boundary point k = (0, 0, 0.5): the conductivity mass is 2.3, and α uses ⟨√m⟩² = 7.8. Summed over the polar modes, α is 15.16, and with a mean phonon of 25 meV the length √(ħ/2mω) is 4.4 Å. The polaron is bound by 676 meV, and its mass is 1600. By direction and band, the masses run from about 1.8 to 41 or more, so one mass stands for them only roughly. The polaron's binding and mass are unsure, since so strongly coupled a carrier may well trap itself and hop, which a large polaron's model doesn't describe. None of these numbers for the holes counts as a value, since in some directions their band turns back short of the energy at which its mass is fitted, which can make the conductivity mass several times too light, and since in r²SCAN another valley at a point near k = (0.23, −0.14, 0.39), or a flat stretch of the band, lies within 0.05 eV of their edge, and the model leaves that out."]}, "run_times": {"this_property": ["r²SCAN DFPT Γ-point phonons, permittivity and Born charges with their ground state (12 atoms, 45 k-points, further k-points of its own for the field's response): 31 s on 16 vCPUs (AMD EPYC).", "r²SCAN single point with band energies, 2 runs (12 atoms, 45 k-points, bands at 189 k-points): 11 s each on 16 vCPUs (AMD EPYC).", "r²SCAN single point with band energies, 2 runs (12 atoms, 45 k-points, bands at 15 k-points): 8 to 9 s each on 4 vCPUs (AMD EPYC).", "Together these used 15 vCPU-minutes."]}}